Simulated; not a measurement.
{"series": "S on the dangling bonds in a stack of Al₂O₃ on As-terminated In₀.₅Ga₀.₅As(001)", "what_changes": "the site", "about": "These values are gathered from the members' own records, and the series may have further members that aren't given here. A pair of members is compared in the methods that have both. The methods disagree on it if two put it in opposite orders, each by more than any stated margin, and it's otherwise too close to tell if one is within that margin. Signs are counted likewise. A percentage is null where the mean size is within the margin. Agreement between methods doesn't show that they're right.", "quantities": [{"quantity": "the binding energy against the free atoms or radicals, in eV, with the Fermi level at mid-gap in In₀.₅Ga₀.₅As", "methods_and_checks": ["Plane-wave PAW DFT, with waves that fade out about a cutoff of 510 eV and end at 561, the one k-point (¼, ¼, ¼) and 0.01 eV of Gaussian smearing. The meta-GGA r²SCAN and the screened hybrid HSE06 each relaxed all the atoms, at a fixed lattice. The learned potential PET-MAD proposed the forms. Each defect is in its lowest held charge, and a group such as OH is whole unless a note says otherwise. A layer's band edges are calculated apart, in the same functional on a k-mesh, and lined up by the potential at its inner atoms. They are the bulk material's, and lack a thin layer's confinement, though a monolayer's are those of the lone sheet. A crystal's have r²SCAN's shift from spin–orbit coupling, which nothing else has, and a glass's lie in the tails of its bands. Against 10 measured activation energies of H₂'s reaction with dangling bonds and of the H's loss, with zero-point terms, HSE06 was 0.35 eV off on average (16% of their size). That missed our marks, but beat predicting no change between like cases. The others' mean misses were: HISS 0.36 eV (17%), r²SCAN 0.39 eV (18%). At the Si and Ge of a channel, its barriers counted from H₂ in the gas were on average 0.33 eV too low (21%), and its energies to free an H atom 0.48 eV too high (18%). Some of the measured barriers count from H₂ dissolved in the oxide, which could move that first error by 0.1 eV (6%) either way. Those are all in Si, SiGe, SiC or SiO₂, and no other material's, passivant's or step's energy was checked. r²SCAN's anharmonic X–H stretches were on average 2.6% from 12 measured ones, some of them on free surfaces. That failed our check, as it did no better between like cases than predicting no change. Against 10 measured levels of dangling bonds at Si and SiC under SiO₂, HSE06 was 0.58 eV off on average (28% of the gap). That failed our check, as it did no better between like cases than predicting no change. On Si its +1/0 levels were on average 0.31 eV too low (28%), and its 0/−1 levels 0.13 eV too high (12%). On SiC those of a C adatom over a second-layer C, which may not be the measured centre, were 2.01 eV too high (62%). Against 46 measured levels of main-group defects in bulk crystals, placed in the middle of such stacks' channels, HSE06 gave a value for 43, and was 0.13 eV off on average (7% of the gap). That missed our marks, but beat predicting no change between like cases. Against 24 measured levels of transition metals placed likewise, HSE06 was 0.18 eV off on average (13% of the gap). That passed our check. Against 9 measured levels in insulators, which are less surely assigned, HSE06 gave a value for 7, and was 0.54 eV off on average (8% of the insulator's calculated gap), mostly too low. That missed our marks, but beat predicting no change between like cases. Against 36 measured valence offsets at insulators, HSE06 was 0.73 eV off on average (36% of their size), mostly too low. That missed our marks, but beat predicting no change between like cases. HSE06's isotropic hyperfine couplings were a median of 22% from 9 measured ones. That missed our marks, but beat predicting no change between like cases. For Al₂O₃ on As-terminated In₀.₅Ga₀.₅As(001), the HSE06 barrier for holes from In₀.₅Ga₀.₅As into amorphous Al₂O₃, as a mean over its interfaces, is 1.17 eV (44%) over one laboratory's measurement. For Al₂O₃ on As-terminated In₀.₅Ga₀.₅As(001), the HSE06 barrier for electrons from the valence edge of In₀.₅Ga₀.₅As into amorphous Al₂O₃, as a mean over its interfaces, is 1.76 eV (52%) under the median of 2 laboratories' measurements. On Al₂O₃ on As-terminated In₀.₅Ga₀.₅As(001): Its faces' As was allowed to bond to the film's metal but not to O, which sets a large dipole. Seven As atoms there are threefold. In HSE06 the film's bands, and probably its defects' levels with them, lie 1.7 eV lower against the channel than on a cation-terminated (001) face, and the barrier for electrons is 1.1 eV in place of 2.8. Measured barriers are nearer the latter."], "members": [{"member": "a dangling bond on As, backed by one Al, one Ga and one In, at H107, 0.8 Å into the In₀.₅Ga₀.₅As from interface 2, the lower As-terminated (001) face of In₀.₅Ga₀.₅As under Al₂O₃", "note": "At mid-gap HSE06 has the charge +1 when bare, and −1 with the passivant. The stack was built round an H atom at this site, so a larger passivant may have less room than one that was there as the insulator grew. In HSE06 the passivant isn't only a cap, as it also bonds to other atoms: in charge +1 and 0, Al188; in charge −1, Ga12 and Al188. Such a charge's energies aren't those of one bond. Bare: In HSE06's charge +1 every held start rebonded, so that the defect left the site at which it was made, or spread into the glass. A level to a charge that stayed includes that rearrangement, which needn't be undone when the carrier returns. With the passivant: In r²SCAN charge −1 lies 1.41 eV lower, by its relaxation alone, once the defect has moved to a site nearby, which isn't counted here. With the passivant: In charge −1 the atoms ended in different forms in HSE06 and r²SCAN, so part of their difference is one of structure.", "HSE06": 3.23, "HISS": 3.35, "r²SCAN": 3.56}, {"member": "a dangling bond on As, backed by one As, one Ga and one In, at H105, 0.9 Å into the In₀.₅Ga₀.₅As from interface 1, the upper As-terminated (001) face of In₀.₅Ga₀.₅As under Al₂O₃", "note": "At mid-gap HSE06 has the charge −1 when bare, and −1 with the passivant. The stack was built round an H atom at this site, so a larger passivant may have less room than one that was there as the insulator grew. In HSE06 the passivant isn't only a cap, as it also bonds to other atoms: in charge +1 and 0, In91 and Ga92; in charge −1, Al135 and Al200. Such a charge's energies aren't those of one bond. Bare: In r²SCAN the search found a lower electronic state for charge +1, whose energy is given without a relaxation of its own. With the passivant: In HSE06 these atoms have left their sites in the clean stack, by up to 1.8 Å: in charge +1 and 0, As99. The energies and levels of such a charge include that rearrangement. With the passivant: In charge +1 and 0 the atoms ended in different forms in HSE06 and r²SCAN, so part of their difference is one of structure.", "HSE06": 3.81, "HISS": 3.79, "r²SCAN": 3.94}], "agreement": {"margin": 0.05, "all methods": {"on_each_member's_sign": {"agree": 2, "disagree": 0}, "on_each_pair's_order": {"agree": 1, "disagree": 0}}, "HISS against HSE06": {"on_each_member's_sign": {"agree": 2, "disagree": 0}, "on_each_pair's_order": {"agree": 1, "disagree": 0}, "mean_difference": 0.05, "mean_absolute_difference_as_percent_of_the_mean_size": 2.0, "mean_absolute_difference_in_changes_between_members_as_percent_of_their_mean_size": 24.1}, "r²SCAN against HSE06": {"on_each_member's_sign": {"agree": 2, "disagree": 0}, "on_each_pair's_order": {"agree": 1, "disagree": 0}, "mean_difference": 0.23, "mean_absolute_difference_as_percent_of_the_mean_size": 6.5, "mean_absolute_difference_in_changes_between_members_as_percent_of_their_mean_size": 34.5}}}, {"quantity": "the energy that passivation takes up, in eV, with atoms exchanged with their elements and the Fermi level at mid-gap in In₀.₅Ga₀.₅As", "methods_and_checks": ["Plane-wave PAW DFT, with waves that fade out about a cutoff of 510 eV and end at 561, the one k-point (¼, ¼, ¼) and 0.01 eV of Gaussian smearing. The meta-GGA r²SCAN and the screened hybrid HSE06 each relaxed all the atoms, at a fixed lattice. The learned potential PET-MAD proposed the forms. Each defect is in its lowest held charge, and a group such as OH is whole unless a note says otherwise. A layer's band edges are calculated apart, in the same functional on a k-mesh, and lined up by the potential at its inner atoms. They are the bulk material's, and lack a thin layer's confinement, though a monolayer's are those of the lone sheet. A crystal's have r²SCAN's shift from spin–orbit coupling, which nothing else has, and a glass's lie in the tails of its bands. Against 10 measured activation energies of H₂'s reaction with dangling bonds and of the H's loss, with zero-point terms, HSE06 was 0.35 eV off on average (16% of their size). That missed our marks, but beat predicting no change between like cases. The others' mean misses were: HISS 0.36 eV (17%), r²SCAN 0.39 eV (18%). At the Si and Ge of a channel, its barriers counted from H₂ in the gas were on average 0.33 eV too low (21%), and its energies to free an H atom 0.48 eV too high (18%). Some of the measured barriers count from H₂ dissolved in the oxide, which could move that first error by 0.1 eV (6%) either way. Those are all in Si, SiGe, SiC or SiO₂, and no other material's, passivant's or step's energy was checked. r²SCAN's anharmonic X–H stretches were on average 2.6% from 12 measured ones, some of them on free surfaces. That failed our check, as it did no better between like cases than predicting no change. Against 10 measured levels of dangling bonds at Si and SiC under SiO₂, HSE06 was 0.58 eV off on average (28% of the gap). That failed our check, as it did no better between like cases than predicting no change. On Si its +1/0 levels were on average 0.31 eV too low (28%), and its 0/−1 levels 0.13 eV too high (12%). On SiC those of a C adatom over a second-layer C, which may not be the measured centre, were 2.01 eV too high (62%). Against 46 measured levels of main-group defects in bulk crystals, placed in the middle of such stacks' channels, HSE06 gave a value for 43, and was 0.13 eV off on average (7% of the gap). That missed our marks, but beat predicting no change between like cases. Against 24 measured levels of transition metals placed likewise, HSE06 was 0.18 eV off on average (13% of the gap). That passed our check. Against 9 measured levels in insulators, which are less surely assigned, HSE06 gave a value for 7, and was 0.54 eV off on average (8% of the insulator's calculated gap), mostly too low. That missed our marks, but beat predicting no change between like cases. Against 36 measured valence offsets at insulators, HSE06 was 0.73 eV off on average (36% of their size), mostly too low. That missed our marks, but beat predicting no change between like cases. HSE06's isotropic hyperfine couplings were a median of 22% from 9 measured ones. That missed our marks, but beat predicting no change between like cases. For Al₂O₃ on As-terminated In₀.₅Ga₀.₅As(001), the HSE06 barrier for holes from In₀.₅Ga₀.₅As into amorphous Al₂O₃, as a mean over its interfaces, is 1.17 eV (44%) over one laboratory's measurement. For Al₂O₃ on As-terminated In₀.₅Ga₀.₅As(001), the HSE06 barrier for electrons from the valence edge of In₀.₅Ga₀.₅As into amorphous Al₂O₃, as a mean over its interfaces, is 1.76 eV (52%) under the median of 2 laboratories' measurements. On Al₂O₃ on As-terminated In₀.₅Ga₀.₅As(001): Its faces' As was allowed to bond to the film's metal but not to O, which sets a large dipole. Seven As atoms there are threefold. In HSE06 the film's bands, and probably its defects' levels with them, lie 1.7 eV lower against the channel than on a cation-terminated (001) face, and the barrier for electrons is 1.1 eV in place of 2.8. Measured barriers are nearer the latter."], "members": [{"member": "a dangling bond on As, backed by one Al, one Ga and one In, at H107, 0.8 Å into the In₀.₅Ga₀.₅As from interface 2, the lower As-terminated (001) face of In₀.₅Ga₀.₅As under Al₂O₃", "note": "At mid-gap HSE06 has the charge +1 when bare, and −1 with the passivant. The stack was built round an H atom at this site, so a larger passivant may have less room than one that was there as the insulator grew. In HSE06 the passivant isn't only a cap, as it also bonds to other atoms: in charge +1 and 0, Al188; in charge −1, Ga12 and Al188. Such a charge's energies aren't those of one bond. Bare: In HSE06's charge +1 every held start rebonded, so that the defect left the site at which it was made, or spread into the glass. A level to a charge that stayed includes that rearrangement, which needn't be undone when the carrier returns. With the passivant: In r²SCAN charge −1 lies 1.41 eV lower, by its relaxation alone, once the defect has moved to a site nearby, which isn't counted here. With the passivant: In charge −1 the atoms ended in different forms in HSE06 and r²SCAN, so part of their difference is one of structure.", "HSE06": -0.38, "HISS": -0.66, "r²SCAN": -0.61}, {"member": "a dangling bond on As, backed by one As, one Ga and one In, at H105, 0.9 Å into the In₀.₅Ga₀.₅As from interface 1, the upper As-terminated (001) face of In₀.₅Ga₀.₅As under Al₂O₃", "note": "At mid-gap HSE06 has the charge −1 when bare, and −1 with the passivant. The stack was built round an H atom at this site, so a larger passivant may have less room than one that was there as the insulator grew. In HSE06 the passivant isn't only a cap, as it also bonds to other atoms: in charge +1 and 0, In91 and Ga92; in charge −1, Al135 and Al200. Such a charge's energies aren't those of one bond. Bare: In r²SCAN the search found a lower electronic state for charge +1, whose energy is given without a relaxation of its own. With the passivant: In HSE06 these atoms have left their sites in the clean stack, by up to 1.8 Å: in charge +1 and 0, As99. The energies and levels of such a charge include that rearrangement. With the passivant: In charge +1 and 0 the atoms ended in different forms in HSE06 and r²SCAN, so part of their difference is one of structure.", "HSE06": -0.96}]}, {"quantity": "the level +1/0 with the passivant, in eV over the valence edge of In₀.₅Ga₀.₅As", "methods_and_checks": ["Plane-wave PAW DFT, with waves that fade out about a cutoff of 510 eV and end at 561, the one k-point (¼, ¼, ¼) and 0.01 eV of Gaussian smearing. The meta-GGA r²SCAN and the screened hybrid HSE06 each relaxed all the atoms, at a fixed lattice. The learned potential PET-MAD proposed the forms. Each defect is in its lowest held charge, and a group such as OH is whole unless a note says otherwise. A layer's band edges are calculated apart, in the same functional on a k-mesh, and lined up by the potential at its inner atoms. They are the bulk material's, and lack a thin layer's confinement, though a monolayer's are those of the lone sheet. A crystal's have r²SCAN's shift from spin–orbit coupling, which nothing else has, and a glass's lie in the tails of its bands. Against 10 measured activation energies of H₂'s reaction with dangling bonds and of the H's loss, with zero-point terms, HSE06 was 0.35 eV off on average (16% of their size). That missed our marks, but beat predicting no change between like cases. The others' mean misses were: HISS 0.36 eV (17%), r²SCAN 0.39 eV (18%). At the Si and Ge of a channel, its barriers counted from H₂ in the gas were on average 0.33 eV too low (21%), and its energies to free an H atom 0.48 eV too high (18%). Some of the measured barriers count from H₂ dissolved in the oxide, which could move that first error by 0.1 eV (6%) either way. Those are all in Si, SiGe, SiC or SiO₂, and no other material's, passivant's or step's energy was checked. r²SCAN's anharmonic X–H stretches were on average 2.6% from 12 measured ones, some of them on free surfaces. That failed our check, as it did no better between like cases than predicting no change. Against 10 measured levels of dangling bonds at Si and SiC under SiO₂, HSE06 was 0.58 eV off on average (28% of the gap). That failed our check, as it did no better between like cases than predicting no change. On Si its +1/0 levels were on average 0.31 eV too low (28%), and its 0/−1 levels 0.13 eV too high (12%). On SiC those of a C adatom over a second-layer C, which may not be the measured centre, were 2.01 eV too high (62%). Against 46 measured levels of main-group defects in bulk crystals, placed in the middle of such stacks' channels, HSE06 gave a value for 43, and was 0.13 eV off on average (7% of the gap). That missed our marks, but beat predicting no change between like cases. Against 24 measured levels of transition metals placed likewise, HSE06 was 0.18 eV off on average (13% of the gap). That passed our check. Against 9 measured levels in insulators, which are less surely assigned, HSE06 gave a value for 7, and was 0.54 eV off on average (8% of the insulator's calculated gap), mostly too low. That missed our marks, but beat predicting no change between like cases. Against 36 measured valence offsets at insulators, HSE06 was 0.73 eV off on average (36% of their size), mostly too low. That missed our marks, but beat predicting no change between like cases. HSE06's isotropic hyperfine couplings were a median of 22% from 9 measured ones. That missed our marks, but beat predicting no change between like cases. For Al₂O₃ on As-terminated In₀.₅Ga₀.₅As(001), the HSE06 barrier for holes from In₀.₅Ga₀.₅As into amorphous Al₂O₃, as a mean over its interfaces, is 1.17 eV (44%) over one laboratory's measurement. For Al₂O₃ on As-terminated In₀.₅Ga₀.₅As(001), the HSE06 barrier for electrons from the valence edge of In₀.₅Ga₀.₅As into amorphous Al₂O₃, as a mean over its interfaces, is 1.76 eV (52%) under the median of 2 laboratories' measurements. On Al₂O₃ on As-terminated In₀.₅Ga₀.₅As(001): Its faces' As was allowed to bond to the film's metal but not to O, which sets a large dipole. Seven As atoms there are threefold. In HSE06 the film's bands, and probably its defects' levels with them, lie 1.7 eV lower against the channel than on a cation-terminated (001) face, and the barrier for electrons is 1.1 eV in place of 2.8. Measured barriers are nearer the latter."], "members": [{"member": "a dangling bond on As, backed by one Al, one Ga and one In, at H107, 0.8 Å into the In₀.₅Ga₀.₅As from interface 2, the lower As-terminated (001) face of In₀.₅Ga₀.₅As under Al₂O₃", "note": "The stack was built round an H atom at this site, so a larger passivant may have less room than one that was there as the insulator grew. In HSE06 the passivant isn't only a cap, as it also bonds to other atoms: in charge +1 and 0, Al188; in charge −1, Ga12 and Al188. Such a charge's energies aren't those of one bond. Bare: In HSE06's charge +1 every held start rebonded, so that the defect left the site at which it was made, or spread into the glass. A level to a charge that stayed includes that rearrangement, which needn't be undone when the carrier returns. With the passivant: In r²SCAN charge −1 lies 1.41 eV lower, by its relaxation alone, once the defect has moved to a site nearby, which isn't counted here. With the passivant: In charge −1 the atoms ended in different forms in HSE06 and r²SCAN, so part of their difference is one of structure.", "HSE06": -0.09, "HISS": -0.16, "TASK": -0.13, "r²SCAN": -0.27}, {"member": "a dangling bond on As, backed by one As, one Ga and one In, at H105, 0.9 Å into the In₀.₅Ga₀.₅As from interface 1, the upper As-terminated (001) face of In₀.₅Ga₀.₅As under Al₂O₃", "note": "In HSE06 these two charges are never the lowest together. The stack was built round an H atom at this site, so a larger passivant may have less room than one that was there as the insulator grew. In HSE06 the passivant isn't only a cap, as it also bonds to other atoms: in charge +1 and 0, In91 and Ga92; in charge −1, Al135 and Al200. Such a charge's energies aren't those of one bond. Bare: In r²SCAN the search found a lower electronic state for charge +1, whose energy is given without a relaxation of its own. With the passivant: In HSE06 these atoms have left their sites in the clean stack, by up to 1.8 Å: in charge +1 and 0, As99. The energies and levels of such a charge include that rearrangement. With the passivant: In charge +1 and 0 the atoms ended in different forms in HSE06 and r²SCAN, so part of their difference is one of structure.", "HSE06": -0.09, "HISS": -0.07, "TASK": -0.3, "r²SCAN": -0.19}], "agreement": {"margin": 0.05, "HISS against HSE06": {"on_each_member's_sign": {"agree": 2, "disagree": 0}, "on_each_pair's_order": {"agree": 0, "disagree": 0, "too_close_to_tell": 1}, "mean_difference": -0.025, "mean_absolute_difference_as_percent_of_the_mean_size": 50.0, "mean_absolute_difference_in_changes_between_members_as_percent_of_their_mean_size": null}, "TASK against HSE06": {"on_each_member's_sign": {"agree": 2, "disagree": 0}, "on_each_pair's_order": {"agree": 0, "disagree": 0, "too_close_to_tell": 1}, "mean_difference": -0.125, "mean_absolute_difference_as_percent_of_the_mean_size": 138.9, "mean_absolute_difference_in_changes_between_members_as_percent_of_their_mean_size": null}, "r²SCAN against HSE06": {"on_each_member's_sign": {"agree": 2, "disagree": 0}, "on_each_pair's_order": {"agree": 0, "disagree": 0, "too_close_to_tell": 1}, "mean_difference": -0.14, "mean_absolute_difference_as_percent_of_the_mean_size": 155.6, "mean_absolute_difference_in_changes_between_members_as_percent_of_their_mean_size": null}}}, {"quantity": "the level 0/−1 with the passivant, in eV over the valence edge of In₀.₅Ga₀.₅As", "methods_and_checks": ["Plane-wave PAW DFT, with waves that fade out about a cutoff of 510 eV and end at 561, the one k-point (¼, ¼, ¼) and 0.01 eV of Gaussian smearing. The meta-GGA r²SCAN and the screened hybrid HSE06 each relaxed all the atoms, at a fixed lattice. The learned potential PET-MAD proposed the forms. Each defect is in its lowest held charge, and a group such as OH is whole unless a note says otherwise. A layer's band edges are calculated apart, in the same functional on a k-mesh, and lined up by the potential at its inner atoms. They are the bulk material's, and lack a thin layer's confinement, though a monolayer's are those of the lone sheet. A crystal's have r²SCAN's shift from spin–orbit coupling, which nothing else has, and a glass's lie in the tails of its bands. Against 10 measured activation energies of H₂'s reaction with dangling bonds and of the H's loss, with zero-point terms, HSE06 was 0.35 eV off on average (16% of their size). That missed our marks, but beat predicting no change between like cases. The others' mean misses were: HISS 0.36 eV (17%), r²SCAN 0.39 eV (18%). At the Si and Ge of a channel, its barriers counted from H₂ in the gas were on average 0.33 eV too low (21%), and its energies to free an H atom 0.48 eV too high (18%). Some of the measured barriers count from H₂ dissolved in the oxide, which could move that first error by 0.1 eV (6%) either way. Those are all in Si, SiGe, SiC or SiO₂, and no other material's, passivant's or step's energy was checked. r²SCAN's anharmonic X–H stretches were on average 2.6% from 12 measured ones, some of them on free surfaces. That failed our check, as it did no better between like cases than predicting no change. Against 10 measured levels of dangling bonds at Si and SiC under SiO₂, HSE06 was 0.58 eV off on average (28% of the gap). That failed our check, as it did no better between like cases than predicting no change. On Si its +1/0 levels were on average 0.31 eV too low (28%), and its 0/−1 levels 0.13 eV too high (12%). On SiC those of a C adatom over a second-layer C, which may not be the measured centre, were 2.01 eV too high (62%). Against 46 measured levels of main-group defects in bulk crystals, placed in the middle of such stacks' channels, HSE06 gave a value for 43, and was 0.13 eV off on average (7% of the gap). That missed our marks, but beat predicting no change between like cases. Against 24 measured levels of transition metals placed likewise, HSE06 was 0.18 eV off on average (13% of the gap). That passed our check. Against 9 measured levels in insulators, which are less surely assigned, HSE06 gave a value for 7, and was 0.54 eV off on average (8% of the insulator's calculated gap), mostly too low. That missed our marks, but beat predicting no change between like cases. Against 36 measured valence offsets at insulators, HSE06 was 0.73 eV off on average (36% of their size), mostly too low. That missed our marks, but beat predicting no change between like cases. HSE06's isotropic hyperfine couplings were a median of 22% from 9 measured ones. That missed our marks, but beat predicting no change between like cases. For Al₂O₃ on As-terminated In₀.₅Ga₀.₅As(001), the HSE06 barrier for holes from In₀.₅Ga₀.₅As into amorphous Al₂O₃, as a mean over its interfaces, is 1.17 eV (44%) over one laboratory's measurement. For Al₂O₃ on As-terminated In₀.₅Ga₀.₅As(001), the HSE06 barrier for electrons from the valence edge of In₀.₅Ga₀.₅As into amorphous Al₂O₃, as a mean over its interfaces, is 1.76 eV (52%) under the median of 2 laboratories' measurements. On Al₂O₃ on As-terminated In₀.₅Ga₀.₅As(001): Its faces' As was allowed to bond to the film's metal but not to O, which sets a large dipole. Seven As atoms there are threefold. In HSE06 the film's bands, and probably its defects' levels with them, lie 1.7 eV lower against the channel than on a cation-terminated (001) face, and the barrier for electrons is 1.1 eV in place of 2.8. Measured barriers are nearer the latter."], "members": [{"member": "a dangling bond on As, backed by one Al, one Ga and one In, at H107, 0.8 Å into the In₀.₅Ga₀.₅As from interface 2, the lower As-terminated (001) face of In₀.₅Ga₀.₅As under Al₂O₃", "note": "The stack was built round an H atom at this site, so a larger passivant may have less room than one that was there as the insulator grew. In HSE06 the passivant isn't only a cap, as it also bonds to other atoms: in charge +1 and 0, Al188; in charge −1, Ga12 and Al188. Such a charge's energies aren't those of one bond. Bare: In HSE06's charge +1 every held start rebonded, so that the defect left the site at which it was made, or spread into the glass. A level to a charge that stayed includes that rearrangement, which needn't be undone when the carrier returns. With the passivant: In r²SCAN charge −1 lies 1.41 eV lower, by its relaxation alone, once the defect has moved to a site nearby, which isn't counted here. With the passivant: In charge −1 the atoms ended in different forms in HSE06 and r²SCAN, so part of their difference is one of structure.", "HSE06": 0.13, "HISS": 0.33, "TASK": 0.36, "r²SCAN": 0.02}, {"member": "a dangling bond on As, backed by one As, one Ga and one In, at H105, 0.9 Å into the In₀.₅Ga₀.₅As from interface 1, the upper As-terminated (001) face of In₀.₅Ga₀.₅As under Al₂O₃", "note": "In HSE06 these two charges are never the lowest together. The stack was built round an H atom at this site, so a larger passivant may have less room than one that was there as the insulator grew. In HSE06 the passivant isn't only a cap, as it also bonds to other atoms: in charge +1 and 0, In91 and Ga92; in charge −1, Al135 and Al200. Such a charge's energies aren't those of one bond. Bare: In r²SCAN the search found a lower electronic state for charge +1, whose energy is given without a relaxation of its own. With the passivant: In HSE06 these atoms have left their sites in the clean stack, by up to 1.8 Å: in charge +1 and 0, As99. The energies and levels of such a charge include that rearrangement. With the passivant: In charge +1 and 0 the atoms ended in different forms in HSE06 and r²SCAN, so part of their difference is one of structure.", "HSE06": -0.38}]}]}